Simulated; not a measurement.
{"formula": "Cu2GeO3", "space_group": "Imm2", "property": "Seebeck coefficient against doping and temperature", "of": {"carriers": "holes"}, "method": {"name": "Boltzmann equation at a constant relaxation time, on HSE06's bands with spin–orbit coupling, as our own script fitted them to its levels and r²SCAN's", "program": "The DFT code and BoltzTraP2 26.3.1", "known_error": "In our tests on five undoped semimetals at 300 K, it had the wrong sign in two, and missed the measured coefficients by 8 to 79 μV/K, while it gave another, Fe₂VAl, a false gap of about 1 eV. In later tests with the DFT code on ScAs and WSi₂, whose bands overlap by over 1 eV, it had the right signs, and missed their small coefficients by up to 7 μV/K. In our tests on 16 doped crystals with gaps under 1 eV in r²SCAN, it missed 66 measured coefficients by 20 μV/K in the median, and nine in ten by under 70."}, "notes": ["BoltzTraP2 interpolated the bands from 183 k-points that symmetry leaves distinct, and misses further points near the edges by about 1 meV.", "Each mass is that of one parabolic band with as many holes and the same conductivity or Seebeck coefficient.", "The values without an axis are for grains of all orientations side by side.", "While one sign of carrier conducts, the coefficient depends on how the relaxation time changes with energy, and not on its length. The second set of values has scattering in proportion to the density of states, which in doped crystals missed measurements by more, nearly always falling short, and sometimes had the wrong sign.", "Doping only moves the Fermi level in the static crystal's bands, which is crude at 10²¹ per cm³. Phonon drag and polarons are left out, and whether the crystal can be so doped or so heated isn't calculated.", "The remaining notes are on the crystal's structure and ground state.", "r²SCAN binds monovalent Cu in oxides too weakly against divalent Cu and the metal, by about 0.1 eV for each Cu atom in our test against measurement. So it makes Cu₂O unstable against CuO and Cu, though the real one is stable.", "r²SCAN puts Cu's and Ag's filled d levels too high, so such a compound's gap is typically 0.8 to 1.5 eV too narrow, and can close."], "caution": "Some of these results are doubtful; see the notes after them.", "structure": {"cell": {"a": 2.997, "b": 10.918, "c": 4.344}, "sites": [["Cu", "4d", 0, 0.28, 0], ["Ge", "2a", 0, 0, 0.032], ["O", "2b", 0, 0.5, 0.3044], ["O", "4d", 0, 0.1342, 0.254]], "relaxed_in": "r²SCAN", "starting_structure": "a calculated one from the Open Quantum Materials Database"}, "values": {"net_doping_per_cm3": [1e+18, 1e+19, 1e+20, 1e+21], "seebeck_coefficient_microvolt_per_K": {"300 K": [652, 454, 262, 108], "600 K": [768, 570, 373, 193], "900 K": [755, 631, 435, 243]}, "seebeck_coefficient_with_scattering_by_density_of_states_microvolt_per_K": {"300 K": [588, 391, 200, 39], "600 K": [682, 484, 288, 103], "900 K": [-240, 524, 350, 158]}, "seebeck_coefficient_by_axis_microvolt_per_K": {"a": {"300 K": [654, 456, 263, 105], "600 K": [758, 560, 363, 180], "900 K": [746, 616, 419, 226]}, "b": {"300 K": [639, 441, 248, 89], "600 K": [749, 551, 355, 178], "900 K": [694, 620, 424, 235]}, "c": {"300 K": [661, 463, 271, 126], "600 K": [793, 595, 399, 220], "900 K": [798, 656, 459, 266]}}, "conductivity_over_relaxation_time_1e18_per_ohm_m_s": {"300 K": [0.0084, 0.084, 0.83, 7.4], "600 K": [0.0064, 0.064, 0.63, 5.6], "900 K": [0.0048, 0.046, 0.45, 4.2]}, "conductivity_over_relaxation_time_by_axis_1e18_per_ohm_m_s": {"a": {"300 K": [0.012, 0.12, 1.2, 11], "600 K": [0.009, 0.09, 0.88, 7.7], "900 K": [0.0063, 0.06, 0.6, 5.4]}, "b": {"300 K": [0.0059, 0.059, 0.57, 4.4], "600 K": [0.0039, 0.039, 0.38, 3.2], "900 K": [0.0028, 0.026, 0.26, 2.3]}, "c": {"300 K": [0.0072, 0.072, 0.72, 6.9], "600 K": [0.0063, 0.063, 0.63, 5.9], "900 K": [0.0053, 0.051, 0.51, 4.9]}}, "undoped_seebeck_coefficient_microvolt_per_K": {"900 K": -644}, "undoped_seebeck_coefficient_with_scattering_by_density_of_states_microvolt_per_K": {"900 K": -717}, "undoped_seebeck_coefficient_by_axis_microvolt_per_K": {"a": {"900 K": -631}, "b": {"900 K": -698}, "c": {"900 K": -602}}, "undoped_conductivity_over_relaxation_time_1e18_per_ohm_m_s": {"900 K": 0.0037}, "undoped_conductivity_over_relaxation_time_by_axis_1e18_per_ohm_m_s": {"a": {"900 K": 0.0044}, "b": {"900 K": 0.0035}, "c": {"900 K": 0.0031}}, "undoped_carriers_of_each_sign_per_cm3": {"900 K": 5.7e+16}, "fermi_level_below_the_valence_band_top_eV": {"300 K": [-0.13, -0.07, -0.01, 0.09], "600 K": [-0.33, -0.21, -0.09, 0.05], "900 K": [-0.57, -0.39, -0.21, -0.02]}, "conductivity_mass_in_electron_masses": {"300 K": [3.3, 3.3, 3.4, 3.8], "600 K": [4.4, 4.4, 4.5, 5.0], "900 K": [6.2, 6.2, 6.2, 6.7]}, "seebeck_mass_in_electron_masses": {"300 K": [3.4, 3.4, 3.5, 4.0], "600 K": [4.2, 4.2, 4.2, 4.5], "900 K": [4.5, 4.5, 4.5, 4.6]}, "highest_power_factor_over_relaxation_time_1e10_W_per_m_K2_s": {"300 K": 8.6, "600 K": 21, "900 K": 25}, "doping_at_that_power_factor_per_cm3": {"300 K": 1e+21, "600 K": 1e+21, "900 K": 1e+21}, "seebeck_coefficient_at_that_power_factor_microvolt_per_K": {"300 K": 108, "600 K": 193, "900 K": 243}, "gap_of_these_bands_eV": 1.3}, "ground_state": {"method": "r²SCAN", "program": "dft", "energy_above_hull_meV_per_atom": 200, "magnetic_order": "none"}, "notes_on_the_results": {"notes": ["The bands are r²SCAN's, corrected by a fit to HSE06's own levels at 76 k-points. Near the edges the fit misses a point that is left out of it by about 9 meV, on average.", "The bands have a gap of 1.30 eV, against next to no gap or overlap in r²SCAN with spin–orbit coupling.", "Within 0.3 eV of their top, the valence bands have maxima at the zone-boundary point k = (0, 1, 0) (one valley), at the zone-boundary point k = (0.5, 0.5, 0.5) (one valley, in one spin–orbit branch, 0.15 eV lower) and at the zone-boundary point k = (0.5, 0, 0.5) (2 valleys, in one spin–orbit branch, 0.18 eV lower). Here k is in the reciprocal axes of the conventional cell. Valleys with a barrier of under 15 meV between them count as one. Where the coupling parts the spins, a valley that is named for a point may lie beside it.", "If the real crystal has a gap, even HSE06 may leave it too narrow or closed, since the structure was relaxed without one, which can move the bonds that set it.", "The undoped crystal's own electrons and holes change the coefficient by 10 μV/K or more up to 10¹⁸ per cm³ at 900 K, and the second set's often at heavier doping and lower temperature too. Those values hang on the gap, and on giving electrons and holes the same relaxation time.", "The undoped values hang on the gap, and the coefficient above all on the assumption that electrons and holes have the same relaxation time. At 900 K they hold only for a perfect crystal, since a real one's defects can outnumber so few carriers. At 300 and 600 K the gap is too wide for the sums to give them.", "The highest power factor is sought among the dopings of 10¹⁷ to 10²¹ per cm³ that give the coefficient the carriers' own sign, and leave the Fermi level within 0.5 eV of the gap. At 300, 600 and 900 K it is still rising at one of those limits.", "The remaining notes are on the crystal's structure and ground state.", "Another structure of this formula, one built by analogy in space group P2_12_12_1, lies 30 meV per atom below the crystal."]}, "run_times": {"this_property": ["r²SCAN+SOC single point with band energies, 7 runs (6 atoms, 768 k-points): from 9 s (bands at 4 k-points) to 19 s (bands at 87 k-points) on 16 vCPUs (AMD EPYC), summing to 1.7 min.", "Gaussian-process model of a hybrid's correction to the bands, 4 runs: 1 to 3 s each on 4 vCPUs (AMD EPYC), summing to 7 s.", "HSE06+SOC single point with band energies, 3 runs (6 atoms, 100 k-points, light settings): from 41 s to 59 s (both of those: bands at 15 k-points) on 16 vCPUs (AMD EPYC), summing to 2.6 min.", "BoltzTraP2, band interpolation and Boltzmann transport (6 atoms, 10 bands, 183 irreducible k-points): 9 s on 4 vCPUs (AMD EPYC).", "BoltzTraP2, band interpolation and search for valleys (6 atoms, 10 bands, 183 irreducible k-points): 6 s on 4 vCPUs (AMD EPYC).", "Together these used 70 vCPU-minutes."]}}